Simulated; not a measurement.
{"formula": "Pd3Au2Bi", "space_group": "P-3m1", "property": "plasma frequency and Fermi velocity", "method": {"name": "r²SCAN", "program": "The DFT code and BoltzTraP2 26.3.1", "known_error": "In our tests on 28 metals, its plasma frequencies missed the measured ones by 13% in the median and were mostly too high, most of all in the magnets Fe and FeSn, at 1.7 and 2.6 times the measured."}, "notes": ["BoltzTraP2 interpolated the bands from 1588 irreducible k-points. The sums over the Fermi surface are at 300 K, without spin–orbit coupling. The plasma frequency is Drude's, unscreened. All electrons are taken to have one mean free path λ, which isn't calculated. Correlations that make electrons heavier are left out."], "values": {"plasma_frequency_eV": 5.24, "rms_fermi_velocity_1e5_m_per_s": 6.76, "resistivity_times_mean_free_path_1e-16_ohm_m2": 12.9, "lowest_plasma_frequency_eV": 4.6, "highest_plasma_frequency_eV": 5.53, "resistivity_times_mean_free_path_along_best_axis_1e-16_ohm_m2": 11.9, "resistivity_times_mean_free_path_along_worst_axis_1e-16_ohm_m2": 15.4}, "structure": {"cell": {"a": 4.638, "c": 5.636}, "sites": [["Pd", "1a", 0, 0, 0], ["Pd", "2d", "1/3", "2/3", 0.3431], ["Au", "2d", "1/3", "2/3", 0.8541], ["Bi", "1b", 0, 0, 0.5]], "relaxed_in": "r²SCAN", "starting_structure": "a calculated one from the Alexandria database"}, "ground_state": {"method": "r²SCAN", "program": "dft", "energy_above_hull_meV_per_atom": 20, "magnetic_order": "none"}, "notes_on_the_results": {"notes": ["The plasma frequency is 5.53 eV in the ab plane and 4.60 along c, with a root mean square of 5.24. On their own k-mesh, these sums have 0.40 states per eV and atom at the Fermi level.", "The resistivity times λ is 11.9 × 10⁻¹⁶ Ω m² in the ab plane and 15.4 along c, with a harmonic mean of 12.9."]}, "run_times": {"this_property": ["r²SCAN single point with band energies, 2 runs (6 atoms, 525 k-points): 14 s (bands at 94 k-points) and 20 s (bands at 231 k-points) on 4 vCPUs (AMD EPYC).", "r²SCAN single point with band energies, 6 runs (6 atoms, 525 k-points): from 9 s (bands at 320 k-points) to 16 s (bands at 794 k-points) on 16 vCPUs (AMD EPYC), summing to 73 s.", "BoltzTraP2, band interpolation and Boltzmann transport, 4 runs (6 atoms, 4 bands): from 12 s (231 irreducible k-points) to 49 s (1,588 irreducible k-points) on 4 vCPUs (Intel Xeon), summing to 93 s.", "Together these used 28 vCPU-minutes."]}}